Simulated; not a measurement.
{"formula": "Mg5(BO3)3F", "space_group": "Pnma", "property": "point defect", "of": {"defect": "Cl on O's site", "site": ["O", "8d", 0.0079, 0.1352, 0.8112]}, "method": {"name": "r²SCAN supercell at one k-point, searched from several starting structures in PBEsol, corrected for its size, and set against HSE06's band edges", "program": "VASP 6.6.1, with our DFT code for the band edges and the permittivity, and pydefect 0.10.1 for the correction", "known_error": "Twenty donors' levels were 0.15 eV from measured ones on average, but the seven deeper than 0.1 eV were 0.4 off and the worst 1.4; formation energies were 0.5 eV off for Schottky and Frenkel pairs, nearly all in halides, and a like calculation of neutral oxygen vacancies was 0.8 eV off."}, "notes": ["The remaining notes are on the crystal's structure and ground state.", "The gap in r²SCAN is typically 20 to 30% too narrow, by our tests."], "caution": "Some of these results are doubtful; see the notes after them.", "values": {"host_band_gap_eV": 7.27, "stable_charges": [1, -1], "transition_levels": [{"charges": "+1/-1", "above_valence_band_eV": 5.11, "below_conduction_band_eV": 2.15}], "formation_energy_with_fermi_level_at_valence_band_top_eV": {"+1": -1.48, "0": 3.92, "-1": 8.75}, "formation_energy_with_fermi_level_in_mid_gap_eV": 2.15, "growth_for_these_energies": {"favours_the_defect": "most", "chemical_potentials_from_elements_at_0_K_eV": {"Cl": -2.56, "O": -4.58}, "in_equilibrium_with": ["solid Mg₃(BO₃)F₃ from the Materials Project", "solid B₆O from the Materials Project", "solid MgCl₂ from the Materials Project", "solid MgO from the Materials Project"]}, "capture_of_a_carrier": {"charge_before": -1, "captures": "hole", "zero_phonon_line_eV": 4.83, "relaxation_energy_eV": 1.99, "mean_phonon_energy_meV": 113, "huang_rhys_factor": 17.6, "classical_barrier_to_nonradiative_capture_eV": 1.01, "emission_peak_if_radiative_eV": 2.84, "emission_width_at_300_K_eV": 1.13}}, "structure": {"cell": {"a": 10.046, "b": 14.822, "c": 4.528}, "sites": [["Mg", "4c", 0.0808, 0.25, 0.0027], ["Mg", "8d", 0.1312, 0.0571, 0.4996], ["Mg", "8d", 0.1515, 0.6487, 0.4891], ["B", "4c", 0.2223, 0.25, 0.4538], ["B", "8d", 0.0743, 0.576, 0.0354], ["O", "4c", 0.2537, 0.25, 0.7486], ["O", "8d", 0.0079, 0.1352, 0.8112], ["O", "8d", 0.0542, 0.5546, 0.7431], ["O", "8d", 0.1845, 0.5455, 0.194], ["O", "8d", 0.2007, 0.171, 0.2975], ["F", "4c", 0.4427, 0.25, 0.1849]], "relaxed_in": "r²SCAN", "starting_structure": "a calculated one from the Materials Project"}, "ground_state": {"method": "r²SCAN", "program": "our DFT code", "energy_above_hull_meV_per_atom": 0, "magnetic_order": "none"}, "notes_on_the_results": {"notes": ["Charges from +1 to −1 were calculated, in a supercell of 144 atoms whose images lie 9.1 Å apart. There, at one mean-value k-point, away from Γ, VASP relaxed twelve defect structures with PBEsol, and then, with r²SCAN, the best at each charge that the defect held. A relaxation stops, often at its first step in the second functional, once it is predicted to gain under 4 meV more in the first or 8 meV in the second, and that gain is counted. One that runs out of steps may have up to 50 meV left. The size correction (after Kumagai and Oba) uses a static permittivity of 6.5 to 7.2 by axis. Of three sites it is on the one that is lowest at a charge of +1, by 0.58 and 0.81 eV in PBEsol. Its other charges were started only there, and on another site its levels may differ. Of the five sites that O has, only three were calculated.", "Aligned by the mean electrostatic potential, HSE06's valence-band top lies 0.90 eV below r²SCAN's, and its conduction-band bottom 0.21 eV above r²SCAN's, whose gap is 6.15 eV with the supercell's settings. Unless it is said below, a deep level stays put while those edges move, so its depth changes by that edge's shift.", "The level (+1/−1) takes more than one electron at once (negative U), and there the charge 0 lies 0.28 eV higher.", "At a charge of +1, it has 1 B at 1.92 Å and 3 Mg at 2.32 to 2.45 Å, where O had 1 B at 1.39 Å and 3 Mg at 2.04 to 2.21 Å. At a charge of −1, it has 3 Mg at 2.24 to 2.39 Å and 1 B at 2.37 Å, where O had 1 B at 1.39 Å and 3 Mg at 2.04 to 2.21 Å, and lies 0.3 Å off the site, and one B atom has moved 0.8 Å away from the defect's site.", "At a charge of −1 the defect can capture a hole from the valence-band top, which frees 4.83 eV. The atoms then move, by 1.7 amu^½ Å in mass-weighted distance, and give 1.99 eV to phonons, so the emission peaks at 2.84 eV. Of that relaxation, 0.34 eV is the correction for the cell's size, mostly for the ions' polarisation beyond it. The motion and its forces are only those within the cell. By the forces that set off that motion, the phonons' mean energy is 113 meV, and so the Huang–Rhys factor is 18. That makes the band 1.12 eV wide at half its height in the cold, and 1.13 eV at 300 K. The two states' parabolas cross 1.0 eV up, which is the classical barrier to capture without light. Any error in HSE06's gap passes into these energies. This capture is at the level (0/−1), 4.83 eV above the valence-band top and 2.44 eV below the conduction-band bottom. That isn't among the levels above, since the state at a charge of 0 misses being stable by 0.28 eV where it comes nearest. In that state, with one unpaired electron and 53% of the atoms' spin on two B, it has 1 B at 2.14 Å and 3 Mg at 2.30 to 2.41 Å, where O had 1 B at 1.39 Å and 3 Mg at 2.04 to 2.21 Å, and lies 0.3 Å off the site. Stiff modes rule the phonons' mean energy, so the Huang–Rhys factor is a lower bound. The hole is taken from its band's edge, though by this method it first traps itself in this crystal, by 0.96 eV, which would lower the zero-phonon line by as much. In our tests in GaN, this method's emission peaks were 0.15 to 0.9 eV too low.", "Cl₂, F₂ and O₂ are taken as no richer than at 1000 K and 1 bar, and all else is at 0 K. With the Fermi level less than 1.48 eV above the valence-band top its energy is below zero, so it would form until it had pushed the Fermi level back. The supercell's shape and volume were held, and the strain around this Cl reaches its images, so the formation energies may be too high or too low.", "Only the nearest neighbours are listed, so longer bonds may be left out. HSE06 often makes so wide a gap too narrow, by a few tenths of an eV or, in the widest, by over 2 eV, so levels may lie further from one edge or both than is given, and one just inside the true gap may be missed. The edges' error also passes into the formation energies of charged states, and of those with a shallow or localised carrier."]}, "run_times": {"this_property": ["Our DFT code, r²SCAN single point (72 atoms, 16 k-points): 11 s on 16 vCPUs (AMD EPYC).", "Our DFT code, HSE06 single point with band energies (72 atoms, 8 k-points, bands at 1 k-point): 3.1 min on 32 vCPUs (AMD EPYC).", "Our DFT code, r²SCAN single point with band energies (72 atoms, 32 k-points, bands at 4 k-points): 20 s on 16 vCPUs (AMD EPYC).", "Our DFT code, r²SCAN DFPT Γ-point phonons, permittivity and Born charges with their ground state (72 atoms, 16 k-points, further k-points of its own for the field's response): 5.1 min on 16 vCPUs (AMD EPYC).", "pydefect, finite-size charge corrections, 12 runs: 2 to 4 s each on 4 vCPUs (AMD EPYC), summing to 41 s.", "Its runs, timed or not, include those on the perfect crystal, and any on an element, but not those behind its hull of competing phases."]}}